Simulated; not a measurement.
{"formula": "Ta6S", "space_group": "C2/c", "property": "pair of antisites", "of": {"defect": "S and Ta on each other's sites", "charge": 0}, "method": {"name": "r²SCAN supercell, relaxed in a fixed cell", "program": "dft", "known_error": "It wasn't checked against measurement; in our tests larger cells changed it by up to 0.52 eV, and may change it by more where the two atoms aren't neighbours or leave their sites."}, "notes": ["Two nearby atoms of unlike elements, from among S and Ta, were exchanged in a supercell of 84 atoms that repeats every 10.6 Å, and all atoms were relaxed in the fixed cell.", "An element's sites are numbered in the order in which the structure lists them.", "The values leave out spin–orbit coupling."], "values": {"energy_to_exchange_two_nearby_atoms_eV": 2.42}, "structure": {"cell": {"a": 14.2, "b": 5.275, "c": 14.835, "beta": 118.08}, "sites": [["Ta", "8f", 0.0363, 0.1476, 0.1742], ["Ta", "8f", 0.0631, 0.3369, 0.5943], ["Ta", "8f", 0.106, 0.319, 0.8174], ["Ta", "8f", 0.1609, 0.1595, 0.0459], ["Ta", "8f", 0.2111, 0.1478, 0.3969], ["Ta", "8f", 0.2477, 0.4076, 0.2518], ["S", "8f", 0.1089, 0.4138, 0.4565]], "relaxed_in": "r²SCAN", "starting_structure": "a measured one from the Crystallography Open Database"}, "ground_state": {"method": "r²SCAN", "program": "dft", "energy_above_hull_meV_per_atom": 0, "magnetic_order": "none"}, "notes_on_the_results": {"notes": ["The cheapest pair that stays exchanged is S–Ta5 (2.48 Å), whose exchange takes 2.42 eV.", "The mean distance to the atoms that were nearest to each site goes from 2.49 to 2.84 Å with Ta on S's site (6 Ta and 1 S, which end at 2.42 to 3.29 Å) and from 2.47 to 2.64 Å with S on Ta5's site (1 Ta and 1 S, which end at 2.42 to 2.87 Å). Those atoms are each site's nearest before the swap, and needn't be so afterwards. The distances that shorten by 0.4 Å or more, to under 3.6 Å, are 1 S–Ta from 3.06 to 2.36 Å, 1 Ta–Ta from 3.53 to 3.06 Å, 1 Ta–Ta from 3.98 to 3.12 Å, 1 S–Ta from 3.16 to 2.55 Å, 1 Ta–Ta from 4.18 to 3.37 Å, 1 S–Ta from 3.24 to 2.73 Å and 2 more, which may include new bonds. In all, 1 S and 1 Ta move by 1.1 Å.", "A learned potential (PET-OMat) gave DFT its first guesses, and found no other low minimum by pushing the atoms around this pair, leaving aside any in which it goes back. Also relaxed: S–Ta3 (2.48 Å), 0.34 eV higher; S–Ta1 (4.39 Å), 3.35 eV higher; S–Ta1 (4.06 Å), 3.36 eV higher; S–Ta1 (4.47 Å), 3.57 eV higher. Part of that comparison is only on the relaxation's coarser k-points. S–Ta2 (2.45 Å) and S–Ta1 (2.49 Å) don't count, since on relaxing one of the two atoms goes back to its own site. Further pairs were relaxed only with that potential, which puts S–Ta4 (2.54 Å), S–Ta5 (2.46 Å), S–Ta2 (2.56 Å) and 4 more higher, though it can misrank them. The relaxation kept any symmetry that the pair has, which may be all that stops its atoms from going back."]}, "run_times": {"this_property": ["The learned potential PET-OMat, relaxations of a supercell with an antisite pair, 2 runs (84 atoms): 35 s (11 defect positions) and 56 s (3 defect positions) on 16 vCPUs.", "r²SCAN relaxation in a fixed cell, 9 runs (84 atoms, 12 k-points): from 94 s (6 steps) to 3.2 min (12 steps) on 16 vCPUs (AMD EPYC), summing to 21 min.", "r²SCAN single point, 18 runs: from 1.8 min (28 atoms, 288 k-points) to 5.3 min (84 atoms, 96 k-points) on 16 vCPUs (AMD EPYC), summing to 52 min.", "r²SCAN single point (28 atoms, 36 k-points): 25 s on 4 vCPUs (AMD EPYC).", "Together these used 20 vCPU-hours.", "Its runs, timed or not, include those on the perfect crystal."]}}